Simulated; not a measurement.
{"formula": "CH3O3", "space_group": "P2_1/c", "property": "electric field gradients and quadrupole couplings", "method": {"name": "r²SCAN+rVV10", "program": "dft", "known_error": "In our tests on 74 crystals, 83 quadrupole couplings of various elements lay typically 10% from the measured ones, and within 25% four times in five, though small ones can be far off."}, "notes": ["The gradients are for atoms at rest. Vzz is the tensor's principal value of largest size. A coupling is the size of eQVzz/h, for the isotope's tabulated quadrupole moment Q (Stone, IAEA, INDC(NDS)-0833, 2021). A site's number counts its element's sites in the structure's order.", "Our tests had no ²H. Where water or a CH₃, NH₃ or NH₄ group turns, a measured coupling is an average, and can be far smaller.", "The remaining notes are on the crystal's structure and ground state.", "In a crystal of molecules, the gap in r²SCAN+rVV10 was typically 35 to 45% narrower than by G₀W₀ in our tests."], "values": {"sites": {"C": {"Vzz_1e21_V_per_m2": 3.66, "asymmetry": 0.47}, "H1": {"Vzz_1e21_V_per_m2": 0.92, "asymmetry": 0.18, "isotope": "2H", "quadrupole_coupling_size_MHz": 0.064, "highest_NQR_line_MHz": 0.051}, "H2": {"Vzz_1e21_V_per_m2": 3.41, "asymmetry": 0.11, "isotope": "2H", "quadrupole_coupling_size_MHz": 0.236, "highest_NQR_line_MHz": 0.183}, "H3": {"Vzz_1e21_V_per_m2": 3.59, "asymmetry": 0.11, "isotope": "2H", "quadrupole_coupling_size_MHz": 0.248, "highest_NQR_line_MHz": 0.193}, "O1": {"Vzz_1e21_V_per_m2": 11.0, "asymmetry": 0.38, "Vzz_axis": "at 50° to the line to its nearest atom, an H", "isotope": "17O", "quadrupole_coupling_size_MHz": 6.84, "highest_NQR_line_MHz": 2.0}, "O2": {"Vzz_1e21_V_per_m2": -13.3, "asymmetry": 0.27, "Vzz_axis": "at 89° to its shortest bond (to C)", "isotope": "17O", "quadrupole_coupling_size_MHz": 8.26, "highest_NQR_line_MHz": 2.44}, "O3": {"Vzz_1e21_V_per_m2": -12.9, "asymmetry": 0.72, "Vzz_axis": "at 83° to the line to its nearest atom, an H", "isotope": "17O", "quadrupole_coupling_size_MHz": 8.0, "highest_NQR_line_MHz": 2.22}}}, "structure": {"cell": {"a": 6.061, "b": 3.359, "c": 11.635, "beta": 104.27}, "sites": [["C", "4e", 0.0977, 0.0616, 0.053], ["H", "4e", 0.2056, 0.0322, 0.2277], ["H", "4e", 0.3104, 0.207, 0.391], ["H", "4e", 0.4971, 0.5359, 0.8508], ["O", "4e", 0.0673, 0.5532, 0.653], ["O", "4e", 0.2601, 0.2527, 0.0363], ["O", "4e", 0.3729, 0.1528, 0.3225]], "relaxed_in": "r²SCAN+rVV10", "starting_structure": "a measured one from the Crystallography Open Database"}, "ground_state": {"method": "r²SCAN+rVV10", "program": "dft", "energy_above_hull_meV_per_atom": 44, "magnetic_order": "none"}, "notes_on_the_results": {"notes": ["By Löwdin's projections, O1's p orbital along the axis of Vzz holds 1.39 electrons, and the two across it 1.70 each on average; O2's p orbital along the axis of Vzz holds 1.80 electrons, and the two across it 1.49 each on average; O3's p orbital along the axis of Vzz holds 1.92 electrons, and the two across it 1.56 each on average. These counts move charge from anions to cations, so they compare only between sites with like neighbours, and to about 0.03 electron. In our tests such counts followed large changes of a gradient, but not always those of about 10%.", "The remaining notes are on the crystal's structure and ground state.", "Its volume ends 7% smaller than in the measured structure from which it began. The calculation leaves out thermal and zero-point expansion."]}, "run_times": {"this_property": ["r²SCAN+rVV10 single point with electric field gradients (28 atoms, 180 k-points): 8 s on 16 vCPUs (Intel Xeon).", "r²SCAN+rVV10 single point (28 atoms, 180 k-points): 18 s on 16 vCPUs (Intel Xeon).", "Together these used 6.9 vCPU-minutes."]}}